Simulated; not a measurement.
{"step": "N(CH3)2* → CH3NCH2* + H*", "face": "NiAl(110)", "about": "Part of a network of reactions for the thermal atomic layer deposition of NiAl on itself. The slab was cut from the crystal at rev-vdW-DF2's lattice (a = 2.881 Å), and is 6.2 Å thick, with its lowest 50% of atoms held and Al and Ni outermost. In rev-vdW-DF2 it had the lowest surface energy of 8 endings of 5 low-index faces that aren't polar, each in its smallest cell, at chemical potentials midway between those of the film's equilibria with its two neighbouring solids. In rev-vdW-DF2's tests of this slab with Cl, CO and an adatom, a finer k-mesh than the energies' moved an energy of adsorption by up to 0.02 eV (1.2%), a wider cell (where the site was the same) by 0.01 eV (1.1%), and more held layers by 0.04 eV (2.9%), where the percentages are of those energies' mean size.", "method": "Plane-wave PAW DFT in our DFT code. rev-vdW-DF2 made the structures and vibrations, from starts that learned potentials proposed, and r²SCAN+rVV10, optB88-vdW and RPBE are single points on those structures. optB88-vdW is close kin to rev-vdW-DF2, so their agreement shows little, and RPBE has no dispersion, so it binds large fragments too weakly. A star marks what is adsorbed. Each fragment is alone in its cell on a clean face, where a film that grows is crowded and rough. Energies are electronic, with no zero-point energy unless they say so. The slab is Al32Ni32, with its lowest 32 atoms held, in a cell of 0.94 nm² by 22.5 Å, with a dipole correction. Its k-mesh is 2×2 shifted for structures and 3×3 for energies, which are extrapolated from a Gaussian smearing of 0.2 eV. Each energy had a search for lower electronic states. rev-vdW-DF2's also tested for a magnet, and the other methods have spin only where it found one. Wavenumbers are with the slab held still, so by the reduced mass the stretch of a bond to one of its atoms is too low, by up to about half where that atom is much the lighter. Reactants and products are each at their lowest found, and apart, from runs that aren't among those timed here. Atoms count as bonded within 1.22 times the sum of their covalent radii plus 0.1 Å, and hollows of different stacking aren't told apart.", "search": "The learned potential PET-MAD began 18 scans and 40 guesses with the bonds half made, and refined the lowest, which it also tried at 24 other places. Another learned potential climbed from 32 copies of the lowest tops. DFT tried 3 of the lowest paths, and a lower one may exist. Moves between sites and conformers are taken to be faster than the step. One calculator jumped between all these structures, which is the likely cause of any warning on its trajectory's energy.", "known_errors": ["Against 15 barriers of small molecules on Ru, Rh, Ir and NiAl, derived from measurements (three are those of functionals that match molecular beams, one of them RPBE), the mean absolute error was 0.41 eV (46% of the mean size) in rev-vdW-DF2, 0.50 (55%) in r²SCAN+rVV10, 0.35 (39%) in optB88-vdW and 0.16 (18%) in RPBE. On average rev-vdW-DF2 put the 7 from the gas 0.56 eV (77%) too low, the 5 splittings on the surface 0.29 eV (31%) too low and the 3 recombinations 0.28 eV (22%) too high. In rev-vdW-DF2, 29 differences between them of over 0.2 eV (0.87 on average) were 58% off, and 86% had the right sign. So rev-vdW-DF2 missed our pass mark (0.2 eV and 25%, with differences under 50% off and 85% right in sign). RPBE met it. Trends between faces are barely tested. No measured case had a halogen, a precursor or a large ligand, or was on Mo or a silicide.", "A random 162 steps were searched again on PET-MAD alone, about three times as hard and from another seed. In rev-vdW-DF2 its top was over 0.1 eV lower (about 14% of a typical barrier) in 24, and that much higher in 11. Only 10 of the lower ones were converged saddles that lead to the products, and those were at most 0.5 eV lower.", "As a test of the program alone, VASP made r²SCAN+rVV10 single points on the same structures for 1099 steps of smaller fragments without spin. Its barriers differed from our DFT code's by a mean 0.004 eV (0.6% of their mean size), and by at most 0.03."], "outcome": "The top is a saddle that was converged on DFT's forces, with a negative curvature along its mode. DFT relaxations from its two sides gave the structures before and after it. Those could stop at 0.05 eV/Å, so either may be a shelf and no true minimum.", "top_above_the_reactants_eV": {"rev-vdW-DF2": 0.82, "r²SCAN+rVV10": 0.73, "optB88-vdW": 0.93, "RPBE": 0.99, "range": "0.26 eV, 30% of their mean size (0.20 eV without RPBE)"}, "reaction_energy_eV": {"rev-vdW-DF2": 0.19, "r²SCAN+rVV10": 0.04, "optB88-vdW": 0.27, "RPBE": 0.37, "range": "0.33 eV, 152% of their mean size (0.23 eV without RPBE)", "signs": "agree"}, "rates": {"about": "By transition-state theory, at kT/h over the highest in free energy of the top and the two sides, with no tunnelling, diffusion or count of equivalent paths. Where two fragments meet, a constant is per site, and is to be multiplied by both coverages. The adsorbate's atoms vibrate harmonically on a rigid slab, with imaginary modes and those under 50 cm⁻¹ raised to that, which understates the entropy of what is loosely bound.", "°C": [200, 300, 400], "forward": {"rev-vdW-DF2_zero_point_change_to_the_top_eV": -0.15, "rev-vdW-DF2_prefactor_over_the_top_at_300_°C_per_s": "2.6e+12", "log10_rate_constant_per_s": {"rev-vdW-DF2": [5.2, 6.5, 7.4], "r²SCAN+rVV10": [6.2, 7.3, 8.1], "optB88-vdW": [4.0, 5.5, 6.6], "RPBE": [3.4, 5.0, 6.2], "range": [2.8, 2.3, 1.9], "range_without_RPBE": [2.2, 1.8, 1.5]}}, "backward": {"rev-vdW-DF2_zero_point_change_to_the_top_eV": -0.01, "rev-vdW-DF2_prefactor_over_the_top_at_300_°C_per_s": "8.3e+12", "log10_rate_constant_per_s": {"rev-vdW-DF2": [6.2, 7.4, 8.3], "r²SCAN+rVV10": [5.6, 6.9, 7.8], "optB88-vdW": [5.9, 7.2, 8.1], "RPBE": [6.3, 7.5, 8.4], "range": [0.7, 0.6, 0.6], "range_without_RPBE": [0.6, 0.5, 0.5]}}}, "in_rev-vdW-DF2": {"apart": {"N(CH3)2*": "N to 2 Al", "CH3NCH2*": "C to 1 Ni; N to 2 Al", "H*": "H to 1 Al and 2 Ni"}, "along_the_path": {"before": {"eV_against_the_top_on_the_structures_mesh": -0.84, "parting_C6–H9_Å": 1.1, "bonded": "N to 2 Al"}, "top": {"eV_against_the_top_on_the_structures_mesh": 0.0, "parting_C6–H9_Å": 1.56, "bonded": "N to 2 Al; C to 1 Ni; H to 1 Ni"}, "after": {"eV_against_the_top_on_the_structures_mesh": -0.43, "parting_C6–H9_Å": 2.33, "bonded": "N to 2 Al; C to 1 Ni; H to 1 Al and 2 Ni"}}, "at_the_top": {"bonds_to_the_slab_Å": {"N5–Al(s)": [2.03, 2.03], "C6–Ni(s)": [2.1], "H9–Ni(s)": [1.56]}, "own_bonds_Å": {"C1–H2": 1.1, "C1–H3": 1.1, "C1–H4": 1.1, "C1–N5": 1.48, "N5–C6": 1.46, "C6–H7": 1.1, "C6–H8": 1.11}, "bader_charge_e": -1.09, "bader_charges_e": {"C1": 0.29, "H2": 0.02, "H3": 0.0, "H4": 0.01, "N5": -1.48, "C6": 0.14, "H7": 0.03, "H8": 0.02, "H9": -0.12}, "work_function_eV": {"clean": 4.89, "with_it": 4.2}, "d_band_centre_of_the_bonded_atoms_when_clean_eV": -1.53, "largest_move_of_a_slab_atom_Å": 0.32, "wavenumbers_cm-1": "978i 132 158 186 211 260 350 373 499 562 779 890 1048 1070 1103 1139 1176 1380 1418 1420 1442 1663 2898 2903 2969 2972 2981", "structure_Å": "C1 0.00 0.00 2.72; H2 -0.83 0.64 2.38; H3 -0.41 -0.83 3.32; H4 0.67 0.60 3.36; N5 0.73 -0.52 1.55; C6 1.83 -1.40 1.91; H7 2.73 -0.89 2.29; H8 1.52 -2.15 2.66; H9 1.78 -2.67 1.00; Al(s) 1.37 0.75 0.10; Al(s) -0.31 -1.47 0.08; Ni(s) 2.45 -1.74 -0.07"}}, "run_times": ["a search for a fragment's poses with the learned potential PET-MAD (73 atoms): 365 s on 16 vCPUs (AMD EPYC).", "a search for a step's saddles with the learned potential PET-MAD (73 atoms): 353 s on 16 vCPUs (AMD EPYC).", "rev-vdW-DF2 search for a saddle and its ends in our DFT code, with the learned potential PET-MAD choosing the steps, 2 runs (73 atoms): 281 to 503 s each on 16 vCPUs (AMD EPYC).", "rev-vdW-DF2 relaxation of a slab in our DFT code (64 atoms): 23 s on 16 vCPUs (AMD EPYC).", "rev-vdW-DF2 single point on a slab in our DFT code, with a search for lower electronic states, 3 runs (64 to 73 atoms): 11 to 197 s each on 16 vCPUs (AMD EPYC).", "r²SCAN+rVV10 single point on a slab in our DFT code, with a search for lower electronic states, 2 runs (64 to 73 atoms): 71 to 118 s each on 16 vCPUs (AMD EPYC).", "optB88-vdW single point on a slab in our DFT code, with a search for lower electronic states, 2 runs (64 to 73 atoms): 18 to 45 s each on 16 vCPUs (AMD EPYC).", "RPBE single point on a slab in our DFT code, with a search for lower electronic states, 2 runs (64 to 73 atoms): 17 to 35 s each on 16 vCPUs (AMD EPYC).", "searches for saddles and their ends with a learned potential, and not DFT (73 atoms): 12 s on one shared H100.", "rev-vdW-DF2 force constants of an adsorbate by finite differences in our DFT code, 2 runs (73 atoms): 246 to 318 s each on 16 vCPUs (AMD EPYC)."]}